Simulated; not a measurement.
{"material": "Al0.75Sc0.25N with B on 8.33% of the cation sites, as a (0001) film at +2% biaxial strain", "series": ["Wurtzites with 4 B on cation sites, in a cell of 48 formula units, as a film at +2% strain: the host changes", "Al0.75Sc0.25N with 4 B on cation sites, in a cell of 48 formula units, as a film: the strain changes", "Al0.75Sc0.25N with 4 X on cation sites, in a cell of 48 formula units, as a film at +2% strain: the element X changes", "Al0.75Sc0.25N with n B on cation sites, in a cell of 48 formula units, as a film at +2% strain: the number n changes"], "method": "Plane-wave PAW DFT in our DFT code, with static nuclei, in a neutral periodic cell of 48 formula units, Al32Sc12B4N48. Structures were searched with the learned potential PET-MAD, which also proposed the steps, and relaxed on r²SCAN+rVV10's forces at the k-point (¼, ¼, ¼). Values in r²SCAN, PBEsol and LDA are each relaxed again in that functional, on its own lattice, and HSE06's are single points on the r²SCAN+rVV10 structures. Energies, gaps and charges are taken on four k-points that include Γ, after a search for lower electronic states, which also tries spin in the main method, and in the others if the gap is narrow. A gap is between the last filled and the first empty level there, a defect's included. The smooth cutoff is centred at 570 eV, or 510 eV in HSE06. The film is a bulk cell with no surfaces, whose plane is held at this strain from the same composition's stress-free wurtzite phase (positive is tensile). Its height is free. The cations are in one fixed quasi-random arrangement. Coordinations are Hoppe's effective ones, with their weighted bond lengths. The dopants' and vacancies' sites aren't searched again in the reversed state, so it can differ in energy. Uniform reversal is a climbing elastic band on which the columns of atoms along c are held in step. The atoms are otherwise free. A barrier is its top over the starting state. That top wasn't tested for a second unstable direction, so a lower way may lie beside it. The polarisation is half the charge that a reversal moves along c, by Berry phases. Those phases, and the images' and the reversed state's energies, are at (¼, ¼, ¼). The steepest slope is the field along c at which the band's own path would run downhill throughout. Nothing is relaxed in a field, so it only estimates the intrinsic coercive field. Real films switch by nuclei and moving walls, at lower fields. The free path holds no atoms, and its barrier depends on the cell's size. It was searched with PET-MAD, on which its way between the saddles rests. The other methods have only the saddle that is highest in the main one.", "known_errors": ["The checks against measurements give mean differences, for r²SCAN+rVV10 unless another method is named. Our marks were set beforehand. A value's is in brackets, and changes between compositions or stresses have to be within 50% of their size, with 80% going the right way.", "The polarisation, against the remanent one of AlScN, AlBN, AlYN, AlGdN, GaScN and ZnMgO films: 7% off on 15 values (mark 10%); the changes are 37% off; 6 of 6 go the right way. This met our marks.", "The steepest slope of a uniform reversal's energy against its polarisation, in stress-free cells, against alloy films' coercive fields: 4.0 times as large on 9 values (mark 50%). This missed our marks. In clamped AlScN it's 6 times. Films switch by nuclei and moving walls.", "That slope's relative changes, against those of coercive fields: the changes are 39% off; 12 of 14 go the right way. This met our marks.", "Barriers have no measured values. Other dopants weren't checked, nor the effects of vacancies.", "VASP's r²SCAN+rVV10 differs by 1% on 6 barriers (of 228 meV per formula unit on average).", "In undoped crystals, on 24 barriers (of 409 meV per formula unit on average), the differences from the RPA are 3% for r²SCAN+rVV10, 4% for r²SCAN, 8% for PBEsol, 4% for LDA and 2% for HSE06.", "The free path is searched twice, the second time harder, and the lower sound one is kept. ", "Our DFT code warns that the Berry phases' mesh is coarse, but 2×2×4 k-points changed 7 polarisations by 0.2% at most.", "Another quasi-random arrangement of the dopants changed 12 uniform barriers by 4% on average, and 19 meV per formula unit at most."], "starting_state": {"r²SCAN+rVV10": {"a_A": 3.27, "c_A": 4.85, "c_over_a": 1.483, "mean_u": 0.3949, "least_and_most_buckling_of_a_column_A": [0.23, 0.84], "volume_per_cation_site_A3": 22.46, "by_element": {"Al": {"coordination": 3.9, "bond_A": 1.91, "bader_charge_e": 2.49}, "B": {"coordination": 2.9, "bond_A": 1.511, "bader_charge_e": 2.25}, "Sc": {"coordination": 4.0, "bond_A": 2.094, "bader_charge_e": 1.89}, "N": {"coordination": 3.2, "bond_A": 1.845, "bader_charge_e": -2.32}}, "mean_stress_in_the_plane_GPa": 5.9}, "gap_eV": {"r²SCAN+rVV10": 2.34, "HSE06": 3.18}}, "uniform_reversal": {"by the layered hexagonal structure": {"motion": "Each buckled layer flattens, and buckles the other way.", "barrier_meV_per_formula_unit": {"r²SCAN+rVV10": 141.7, "r²SCAN": 152.3, "PBEsol": 108.9, "LDA": 102.1, "HSE06": 144.4}, "polarisation_uC_per_cm2": {"r²SCAN+rVV10": 110.0, "r²SCAN": 110.7, "PBEsol": 107.8, "LDA": 108.2}, "steepest_slope_as_a_field_there_and_back_MV_per_cm": {"r²SCAN+rVV10": [15.6, 18.0], "r²SCAN": [17.9, 18.7], "PBEsol": [12.7, 14.7], "LDA": [12.4, 14.5]}, "reversed_state's_energy_meV_per_formula_unit": {"r²SCAN+rVV10": 8.3, "r²SCAN": 9.9, "PBEsol": 5.4, "LDA": 3.6}, "r²SCAN+rVV10": {"anions'_mean_travel_against_the_cations_A": 1.0, "effective_charge_of_an_anion_over_that_travel_e": -3.08, "images": {"charge_switched_uC_per_cm2": [0.0, 4.2, 9.8, 17.5, 33.9, 67.0, 110.6, 143.6, 179.4, 203.7, 215.2, 217.5, 220.0], "energy_meV_per_formula_unit": [0.0, 10.4, 19.7, 33.8, 69.2, 123.8, 141.3, 131.8, 84.1, 24.5, 16.2, 21.3, 8.3], "largest_force_left_eV_per_A": 0.04}}, "top": {"r²SCAN+rVV10": {"a_A": 3.27, "c_A": 4.451, "c_over_a": 1.361, "mean_u": 0.4988, "least_and_most_buckling_of_a_column_A": [-0.02, 0.03], "volume_per_cation_site_A3": 20.61, "by_element": {"Al": {"coordination": 3.9, "bond_A": 1.912, "bader_charge_e": 2.51}, "B": {"coordination": 2.9, "bond_A": 1.537, "bader_charge_e": 2.25}, "Sc": {"coordination": 4.6, "bond_A": 2.091, "bader_charge_e": 1.87}, "N": {"coordination": 3.4, "bond_A": 1.858, "bader_charge_e": -2.33}}, "mean_stress_in_the_plane_GPa": -4.6}, "gap_eV": {"r²SCAN+rVV10": 2.02, "HSE06": 2.85}}}}, "lowest_free_path_found": {"search": "PET-MAD relaxed 10 paths, towards 1 reversed state. The one that was kept, by its r²SCAN+rVV10 top, began as the route by the layered hexagonal structure, taken by single columns. It has 20 high summits in PET-MAD, of which r²SCAN+rVV10 refined 1.", "barrier_meV_per_formula_unit": {"r²SCAN+rVV10": 55.0, "r²SCAN": 55.4, "PBEsol": 44.0, "LDA": 38.4, "HSE06": 54.3}, "r²SCAN+rVV10": {"barrier_eV_per_cell": 2.64, "barrier_over_the_lowest_uniform_one": 0.39, "columns_at_the_top": {"under a fifth of the way": 10, "on their way": 0, "over four fifths of the way": 14}}, "top": {"r²SCAN+rVV10": {"a_A": 3.27, "c_A": 4.809, "c_over_a": 1.471, "mean_u": 0.506, "least_and_most_buckling_of_a_column_A": [-0.73, 0.8], "volume_per_cation_site_A3": 22.27, "by_element": {"Al": {"coordination": 3.9, "bond_A": 1.904, "bader_charge_e": 2.49}, "B": {"coordination": 3.0, "bond_A": 1.531, "bader_charge_e": 2.22}, "Sc": {"coordination": 4.2, "bond_A": 2.109, "bader_charge_e": 1.9}, "N": {"coordination": 3.2, "bond_A": 1.852, "bader_charge_e": -2.32}}, "mean_stress_in_the_plane_GPa": 4.1}, "gap_eV": {"r²SCAN+rVV10": 2.85, "HSE06": 3.72}}}, "changes": {"from": "Al0.75Sc0.25N with B on 8.33% of the cation sites, as a (0001) film at 0% biaxial strain", "the barrier to uniform reversal by the layered hexagonal structure, in meV per formula unit": {"r²SCAN+rVV10": -64.3, "PBEsol": -63.7, "LDA": -66.6, "HSE06": -62.0, "methods_agree_on_the_sign": "yes among these, but there is no value in r²SCAN", "note": "The other case's record lists a doubt on this."}, "the barrier on the lowest free path found, in meV per formula unit": {"r²SCAN+rVV10": -0.8, "r²SCAN": -0.8, "PBEsol": -6.0, "LDA": -10.3, "HSE06": 0.3, "methods_agree_on_the_sign": "too close to tell"}, "the polarisation that reverses by the layered hexagonal structure, in μC/cm²": {"r²SCAN+rVV10": -12.2, "r²SCAN": -11.7, "PBEsol": -13.2, "LDA": -13.9, "methods_agree_on_the_sign": "yes"}}, "r²SCAN+rVV10_structure_at_the_top_by_the_layered_hexagonal_structure": {"cell_A": [[9.81, 0.0, 0.0], [0.0, 11.328, 0.0], [0.0, 0.0, 8.902]], "fractional_positions": {"Al": "0.9945 0.0079 0.9717; 0.1540 0.2577 0.9922; 0.9943 0.1641 0.2203; 0.1535 0.4276 0.2205; 0.9958 0.0034 0.4758; 0.1538 0.2532 0.4528; 0.9912 0.1813 0.7254; 0.9861 0.4976 0.9600; 0.1569 0.9177 0.2257; 0.9949 0.4998 0.4879; 0.1543 0.7491 0.4780; 0.9953 0.6614 0.7219; 0.1602 0.9219 0.7245; 0.3293 0.1706 0.2246; 0.5032 0.4134 0.2366; 0.5052 0.2487 0.4763; 0.3251 0.4917 0.9791; 0.5069 0.7304 0.9643; 0.5043 0.9145 0.2269; 0.5059 0.7438 0.4825; 0.5077 0.9083 0.7212; 0.8282 0.2633 0.9798; 0.6702 0.1608 0.2271; 0.6737 0.9964 0.4772; 0.8338 0.2517 0.4642; 0.6762 0.1704 0.7209; 0.8346 0.7396 0.9558; 0.8445 0.9094 0.2277; 0.6804 0.4954 0.4731; 0.8405 0.7485 0.4890; 0.6834 0.6552 0.7143; 0.8388 0.9176 0.7202", "B": "0.1412 0.4060 0.7227; 0.0017 0.6754 0.2235; 0.8432 0.4104 0.7089; 0.6730 0.5031 0.9790", "Sc": "0.1499 0.7485 0.9742; 0.3359 0.9991 0.9737; 0.5078 0.2605 0.9793; 0.3344 0.9982 0.4759; 0.3210 0.1817 0.7239; 0.5178 0.4247 0.7214; 0.3280 0.6644 0.2258; 0.3196 0.4864 0.4738; 0.3226 0.6598 0.7262; 0.6746 0.9923 0.9718; 0.8401 0.4270 0.2260; 0.6795 0.6658 0.2293", "N": "0.9973 0.0038 0.2229; 0.1580 0.2460 0.2225; 0.9949 0.1664 0.4768; 0.1408 0.4119 0.4389; 0.9979 0.0116 0.7244; 0.1431 0.2778 0.7223; 0.9907 0.1748 0.9684; 0.1492 0.4196 0.0052; 0.0060 0.5448 0.2189; 0.1344 0.7487 0.2290; 0.9985 0.6603 0.5097; 0.1519 0.9131 0.4704; 0.9962 0.4703 0.7215; 0.1549 0.7599 0.7240; 0.9856 0.6529 0.9329; 0.1538 0.9265 0.9786; 0.3354 0.9992 0.2253; 0.5031 0.2462 0.2294; 0.3279 0.1832 0.4709; 0.5111 0.4126 0.4813; 0.3346 0.9930 0.7222; 0.5126 0.2490 0.7233; 0.3197 0.1811 0.9756; 0.5293 0.4430 0.9719; 0.3356 0.4826 0.2195; 0.5028 0.7552 0.2243; 0.3284 0.6726 0.4745; 0.5149 0.9075 0.4836; 0.2813 0.4737 0.7304; 0.5156 0.7365 0.7229; 0.3358 0.6564 0.9727; 0.5048 0.8932 0.9647; 0.6721 0.9936 0.2295; 0.8320 0.2424 0.2207; 0.6704 0.1635 0.4755; 0.8429 0.4120 0.4573; 0.6738 0.0016 0.7193; 0.8310 0.2748 0.7214; 0.6791 0.1692 0.9719; 0.8059 0.4312 0.9824; 0.6569 0.4952 0.2519; 0.8709 0.7446 0.2251; 0.6747 0.6654 0.4784; 0.8379 0.9136 0.4736; 0.7188 0.4912 0.6955; 0.8309 0.7546 0.7214; 0.6744 0.6399 0.9680; 0.8493 0.9023 0.9738"}}, "run_times": ["one route's r²SCAN+rVV10 relaxations and elastic bands in our DFT code, with starts and steps from PET-MAD (96 atoms): 773 s on 8 vCPUs (Intel Xeon).", "a search for paths with PET-MAD, and its r²SCAN+rVV10 saddles in our DFT code, 2 runs (96 atoms): 2,336 to 7,027 s each on 16 vCPUs (AMD EPYC).", "r²SCAN+rVV10 single points in our DFT code, with a search for lower electronic states and Bader charges (96 atoms): 484 s on 8 vCPUs (Intel Xeon).", "the phases, bands and saddle relaxed again in r²SCAN, in our DFT code, with steps from PET-MAD (96 atoms): 953 s on 8 vCPUs (Intel Xeon).", "r²SCAN single points in our DFT code, with a search for lower electronic states (96 atoms): 775 s on 8 vCPUs (Intel Xeon).", "the phases, bands and saddle relaxed again in PBEsol, in our DFT code, with steps from PET-MAD (96 atoms): 424 s on 8 vCPUs (AMD EPYC).", "PBEsol single points in our DFT code, with a search for lower electronic states (96 atoms): 44 s on 8 vCPUs (AMD EPYC 9755).", "the phases, bands and saddle relaxed again in LDA, in our DFT code, with steps from PET-MAD (96 atoms): 526 s on 8 vCPUs (Intel Xeon).", "LDA single points in our DFT code, with a search for lower electronic states (96 atoms): 39 s on 8 vCPUs (AMD EPYC 9755).", "HSE06 single points in our DFT code, with a search for lower electronic states (96 atoms): 27 s on one H100.", "r²SCAN+rVV10 single points in our DFT code, with a search for lower electronic states and Berry phases (96 atoms): 524 s on 8 vCPUs (Intel Xeon).", "r²SCAN single points in our DFT code, with a search for lower electronic states and Berry phases (96 atoms): 378 s on 8 vCPUs (Intel Xeon).", "PBEsol single points in our DFT code, with a search for lower electronic states and Berry phases (96 atoms): 87 s on 8 vCPUs (AMD EPYC 9755).", "LDA single points in our DFT code, with a search for lower electronic states and Berry phases (96 atoms): 634 s on 8 vCPUs (Intel Xeon)."]}